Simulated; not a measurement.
{"formula": "LaMn2P2", "space_group": "I4/mmm", "property": "optical response and colour of a metal", "method": {"name": "r²SCAN", "program": "dft", "known_error": "In our tests on 21 metals, its reflectance near 633 nm missed the measured one by 4 percentage points in the median, but by 19 to 28 in copper, TiN and AuAl₂, and in an earlier test by 38 in VN."}, "notes": ["The spectrum is that of independent particles, without local fields or spin–orbit coupling. The free electrons' damping isn't calculated, but taken as 0.1 eV. The transitions between bands are smeared by 0.1 eV, and their lifetimes, which would smooth peaks and dips, are left out.", "A reflectance is a flat surface's at normal incidence, and the colour is that of its mirror reflection in daylight. They and ε are means over polarisations. The film is free-standing and has that mean ε, and the sunlight is AM1.5G. The sphere is far smaller than the wavelength, and a value for a range is a mean over photon energy.", "These are the figures of the magnetic order that is given, and can change much with that order. The plasma energy and colour can be far off if the moments are false. r²SCAN misplaces the f levels of La, so the transitions from or to them are unreliable.", "The lowest plasmon is taken as the first energy at which ε₁ rises through zero with an ε₂ under 2, or under 5 if that zero is sharp. The strongest peak of energy loss can lie far higher. Over 8 eV ε₁ often grazes zero, so the plasmon can be many eV wide, and another zero could have counted. Its energy hasn't been tested against measurement.", "The remaining notes are on the crystal's structure and ground state.", "r²SCAN can give a metal moments that are too large, or that the real one lacks, and can choose the wrong order.", "r²SCAN's large moments on Mn made several metals' volumes over 5% too large in our tests."], "values": {"unscreened_plasma_energy_of_free_electrons_eV": 2.11, "least_unscreened_plasma_energy_over_polarisations_eV": 1.45, "polarisation_of_plasmon_and_onset": "across c", "lowest_plasmon_eV": 16.08, "interband_onset_eV": null, "reflectance_percent": {"450 nm": 42, "550 nm": 43, "633 nm": 42, "650 nm": 42}, "permittivity_at_633_nm": {"ε1": 9.1, "ε2": 14}, "interband_ε2": {"0.5 eV": 8.2, "0.75 eV": 17, "1 eV": 15, "1.25 eV": 16, "1.5 eV": 13, "2 eV": 14, "3 eV": 12, "5 eV": 8.2}, "colour_CIELAB": {"L*": 71, "a*": -1, "b*": 1, "C*": 1}, "sunlight_absorbed_by_an_opaque_piece_percent": 57, "daylight_through_a_10_nm_film_percent": 30, "width_of_hyperbolic_range_eV": 0.02, "absorption_of_a_small_sphere_in_water_um2_per_um3": {"400 to 700 nm": 13, "700 to 1350 nm": 4.8}, "mean_interband_ε2_from_800_to_2500_nm": 15}, "structure": {"cell": {"a": 3.888, "c": 12.269}, "sites": [["La", "2a", 0, 0, 0], ["Mn", "4d", 0, 0.5, 0.25], ["P", "4e", 0, 0, 0.366]], "relaxed_in": "r²SCAN", "starting_structure": "a calculated one, made by putting other elements into a structure from the Materials Project or the Crystallography Open Database and relaxing it with the learned potential PET-OMat"}, "ground_state": {"method": "r²SCAN", "program": "dft", "energy_above_hull_meV_per_atom": 9, "magnetic_order": "antiferromagnetic"}, "notes_on_the_results": {"notes": ["The free electrons' plasma energy is 2.11 eV (2.4 across c and 1.4 along c). The plasmon is given for light polarised across c, where the crystal conducts best. That polarisation's ε₁ first rises through zero at 0.45 eV, but with an ε₂ of 12 that is too damped to count as a plasmon. The lowest zero that is sharp, or has little loss, is the plasmon at 16.08 eV.", "Up to 8 eV, the mean ε₂ of the transitions between bands has a local peak of 17 at 0.8 eV. For light polarised across c, the ε₂ of the transitions between bands is already over 1 at 0.3 eV, the lowest energy that is looked at, so no onset is given. A clear window, in which it stays under 1 just above the plasmon, is looked for only where the plasmon lies under 5 eV.", "At 633 nm, depending on the polarisation, it reflects 38% across c and 48% along c, a contrast of 10 points.", "The absorption of a small sphere of it in water has no strong, clear peak between 0.5 and 5 eV, but rises to 49 μm² per μm³ by 5 eV. The sphere's plasmon needs ε₁ near −3.5 and a small ε₂.", "From 6.47 eV to 7.10 eV, ε₁ is negative for one polarisation and positive for another, and that is the widest of several such stretches. But to count as hyperbolic it has to be larger in size than ε₂ in both, and no such range is 0.05 eV wide. Within that stretch it comes nearest at 6.80 eV, where ε is −1.1 + 6.5i across c and 1.1 + 6.8i along c."]}, "run_times": {"this_property": ["r²SCAN single point with independent-particle optics (10 atoms, 486 k-points, 99 empty bands, k·p interpolation between the k-points, spin-polarised): 16 min on 16 vCPUs (AMD EPYC)."]}}